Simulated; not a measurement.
{"formula": "Pt5AgP2", "space_group": "Immm", "property": "plasma frequency and Fermi velocity", "method": {"name": "r²SCAN", "program": "The DFT code and BoltzTraP2 26.3.1", "known_error": "In our tests on 28 metals, its plasma frequencies missed the measured ones by 13% in the median and were mostly too high, most of all in the magnets Fe and FeSn, at 1.7 and 2.6 times the measured."}, "notes": ["BoltzTraP2 interpolated the bands from 5940 irreducible k-points. The sums over the Fermi surface are at 300 K, without spin–orbit coupling. The plasma frequency is Drude's, unscreened. All electrons are taken to have one mean free path λ, which isn't calculated. Correlations that make electrons heavier are left out."], "values": {"plasma_frequency_eV": 3.67, "rms_fermi_velocity_1e5_m_per_s": 4.16, "resistivity_times_mean_free_path_1e-16_ohm_m2": 17.2, "lowest_plasma_frequency_eV": 3.44, "highest_plasma_frequency_eV": 3.89, "resistivity_times_mean_free_path_along_best_axis_1e-16_ohm_m2": 15.6, "resistivity_times_mean_free_path_along_worst_axis_1e-16_ohm_m2": 18.2}, "structure": {"cell": {"a": 3.692, "b": 6.847, "c": 10.053}, "sites": [["Pt", "2a", 0, 0, 0], ["Pt", "8l", 0, 0.2657, 0.3583], ["Ag", "2d", 0.5, 0, 0.5], ["P", "4i", 0, 0, 0.2289]], "relaxed_in": "r²SCAN", "starting_structure": "a calculated one from the Alexandria database"}, "ground_state": {"method": "r²SCAN", "program": "dft", "energy_above_hull_meV_per_atom": 86, "magnetic_order": "none"}, "notes_on_the_results": {"notes": ["The plasma frequency is 3.89 eV along c, 3.67 along b and 3.44 along a, with a root mean square of 3.67. On their own k-mesh, these sums have 0.47 states per eV and atom at the Fermi level.", "The resistivity times λ is 15.6 × 10⁻¹⁶ Ω m² along c, 17.8 along a and 18.2 along b, with a harmonic mean of 17.2."]}, "run_times": {"this_property": ["r²SCAN single point with band energies (8 atoms, 384 k-points, bands at 114 k-points): 11 s on 4 vCPUs (AMD EPYC).", "r²SCAN single point with band energies, 13 runs (8 atoms, 384 k-points): from 7 s (bands at 268 k-points) to 34 s (bands at 1,188 k-points) on 16 vCPUs, summing to 3.5 min.", "BoltzTraP2, band interpolation and Boltzmann transport, 4 runs (8 atoms): from 5 s (3 bands, 114 irreducible k-points) to 26 s (5 bands, 1,976 irreducible k-points) on 4 vCPUs (AMD EPYC), summing to 45 s.", "BoltzTraP2, band interpolation and Boltzmann transport (8 atoms, 5 bands, 5,940 irreducible k-points): 1.8 min on 32 vCPUs (Intel Xeon).", "Together these used 1.9 vCPU-hours."]}}